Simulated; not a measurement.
{"formula": "RbCr4O8", "space_group": "I4/m", "property": "magnetic moments under pressure", "method": {"name": "r²SCAN+U (U = 1 eV on Cr), from cells of slightly less and more volume with the shape and atoms relaxed, at 0 K", "program": "dft", "known_error": "In our tests of r²SCAN on three strongly magnetic metals, the net moment's fall with pressure was within 12% of the measured one in two of them, but three times too small in YFe₂, and in 29 crystals whose d ln m/d ln V was 1 or more, another meta-GGA found no magnetic order in half, and typically differed by a factor of two in the rest."}, "notes": ["The remaining notes are on the crystal's structure and ground state.", "r²SCAN+U can choose the wrong magnetic order, or give one to a crystal that really has none."], "caution": "The crystal's structure or ground state is in some doubt; see the notes after the results.", "values": {"log_moment_slope_with_log_volume": 0.57, "hydrostatic_bulk_modulus_GPa": 160}, "structure": {"cell": {"a": 9.82, "c": 2.963}, "sites": [["Rb", "2a", 0, 0, 0], ["Cr", "8h", 0.1533, 0.3375, 0], ["O", "8h", 0.0385, 0.663, 0], ["O", "8h", 0.2947, 0.6556, 0]], "relaxed_in": "r²SCAN+U (U = 1 eV on Cr)", "starting_structure": "a measured one from the Crystallography Open Database"}, "ground_state": {"method": "r²SCAN+U", "program": "dft", "energy_above_hull_meV_per_atom": 19, "magnetic_order": "ferromagnetic"}, "notes_on_the_results": {"notes": ["With 2% less and more volume (steps of 0.02 in ln V), and the shape and atoms relaxed, in the same magnetic order, the pressure changes by +3.33 and −3.06 GPa, which is a bulk modulus of 160 GPa. Each 1% of volume changes a by 0.38% and c by 0.24%.", "The integral of the spin density's size, which is 0.84 μB per atom, changes by −1.12% when squeezed and by +1.18% when stretched, so d ln m/d ln V is 0.57. The net moment doesn't change.", "The remaining notes are on the crystal's structure and ground state.", "The crystal's relaxation began in space group C2/m with 13 atoms in the primitive cell, and ended within 0.03 Å of the higher symmetry of space group I4/m.", "The crystal comes out as a metal with its U, which suits insulators: a U favours moments, and an order of charges or orbitals that would open a gap can be missed."]}, "run_times": {"this_property": ["r²SCAN+U relaxation in a fixed cell, 7 runs (13 atoms, 625 k-points, spin-polarised): from 26 s (1 step) to 59 s (5 steps) on 16 vCPUs (AMD EPYC), summing to 5.6 min."]}}